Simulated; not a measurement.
{"formula": "YZnAsO", "space_group": "P4/nmm", "property": "point defect", "of": {"defect": "C on As's site"}, "method": {"name": "r²SCAN supercell at one k-point, searched from several starting structures in PBEsol, corrected for its size, and set against HSE06's band edges", "program": "VASP 6.6.1, with our DFT code for the band edges and the permittivity, and pydefect 0.10.1 for the correction", "known_error": "Twenty-four acceptors' levels were 0.26 eV from measured ones on average, and mostly too deep; formation energies were 0.5 eV off for Schottky and Frenkel pairs, nearly all in halides, and a like calculation of neutral oxygen vacancies was 0.8 eV off."}, "notes": ["Charges from +1 to −1 were calculated, in a supercell of 64 atoms whose images lie 11.1 Å apart. There, at one mean-value k-point, away from Γ, VASP relaxed eight defect structures with PBEsol, and then, with r²SCAN, the best at each charge that the defect held. A relaxation stops, often at its first step in the second functional, once it is predicted to gain under 4 meV more in the first or 8 meV in the second, and that gain is counted. One that runs out of steps may have up to 50 meV left. The size correction (after Kumagai and Oba) uses a static permittivity of 18 to 29 by axis.", "Aligned by the mean electrostatic potential, HSE06's valence-band top lies 0.22 eV below r²SCAN's, and its conduction-band bottom 0.03 eV below r²SCAN's, whose gap is 1.60 eV with the supercell's settings. Unless it is said below, a deep level stays put while those edges move, so its depth changes by that edge's shift.", "O₂ is taken as no richer than at 1000 K and 1 bar, and all else is at 0 K.", "Only the nearest neighbours are listed, so longer bonds may be left out.", "The remaining notes are on the crystal's structure and ground state.", "The gap in r²SCAN is typically 20 to 30% too narrow, by our tests."], "values": {"host_band_gap_eV": 1.79, "stable_charges": [0, -1], "transition_levels": [{"charges": "0/-1", "above_valence_band_eV": 0.01, "below_conduction_band_eV": 1.79, "kind": "shallow acceptor"}], "formation_energy_with_fermi_level_at_valence_band_top_eV": {"0": 3.48, "-1": 3.48}, "formation_energy_with_fermi_level_in_mid_gap_eV": 2.59, "growth_for_these_energies": {"favours_the_defect": "most", "chemical_potentials_from_elements_at_0_K_eV": {"C": 0.0, "As": -0.72}, "in_equilibrium_with": ["elemental C", "elemental Zn", "solid Y₂O₃ from the Materials Project", "solid YAs from the Materials Project"]}}, "structure": {"origin_choice": 2, "cell": {"a": 3.938, "c": 8.88}, "sites": [["Y", "2c", 0.25, 0.25, 0.3783], ["Zn", "2a", 0.75, 0.25, 0], ["As", "2c", 0.25, 0.25, 0.8197], ["O", "2b", 0.75, 0.25, 0.5]], "relaxed_in": "r²SCAN", "starting_structure": "a calculated one from the Materials Project"}, "ground_state": {"method": "r²SCAN", "program": "our DFT code", "energy_above_hull_meV_per_atom": 0, "magnetic_order": "none"}, "notes_on_the_results": {"notes": ["The level (0/−1) is shallow: no deeper state of its hole was found by a search that began in PBEsol, and a hydrogen-like model with a calculated band mass of 0.39 free-electron masses binds it by under 0.01 eV.", "At a charge of −1, it has 4 Zn at 2.13 Å and 4 Y at 3.34 to 3.37 Å, where As had 4 Zn at 2.54 Å and 4 Y at 3.29 Å."]}, "run_times": {"this_property": ["Our DFT code, r²SCAN single point (8 atoms, 64 k-points): 6 s on 4 vCPUs (AMD EPYC).", "Our DFT code, HSE06 single point with band energies (8 atoms, 64 k-points, bands at 1 k-point): 26 s on 16 vCPUs (AMD EPYC).", "Our DFT code, r²SCAN single point with band energies (8 atoms, 128 k-points, bands at 4 k-points): 5 s on 4 vCPUs (AMD EPYC).", "Our DFT code, r²SCAN DFPT Γ-point phonons, permittivity and Born charges with their ground state (8 atoms, 100 k-points, 500-point k-mesh for the density and further k-points of its own for the field's response): 59 s on 16 vCPUs (AMD EPYC).", "pydefect, finite-size charge corrections, 7 runs: 2 to 3 s each on 4 vCPUs, summing to 17 s.", "Its runs, timed or not, include those on the perfect crystal, and any on an element, but not those behind its hull of competing phases."]}}